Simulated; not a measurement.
{"formula": "(C2H10N2)(C4H2O4)", "space_group": "P-1", "property": "spin–orbit splittings at the band edges", "method": {"name": "r²SCAN with spin–orbit coupling", "program": "dft", "known_error": "In our tests on 11 semiconductors with no atom heavier than tellurium, r²SCAN's split-off energies were typically 5% under the measured ones (in Carrier and Wei, arXiv:cond-mat/0403409), while its gaps are usually too narrow, and its spin splittings have had only one test against measurement (Sakano et al., arXiv:1205.3005)."}, "notes": ["The bands, and so the gap, were made self-consistent with spin–orbit coupling, with no atom moved.", "The crystal has an inversion, which with time reversal keeps every level twofold, so no band's spins are split.", "Coordinates of k are in the reciprocal axes of the conventional cell.", "The remaining notes are on the crystal's structure and ground state.", "In a crystal of molecules, the gap in r²SCAN+rVV10 was typically 35 to 45% narrower than by G₀W₀ in our tests."], "structure": {"cell": {"a": 5.011, "b": 5.602, "c": 7.076, "alpha": 89.95, "beta": 103.52, "gamma": 100.99}, "sites": [["C", "2i", 0.1031, 0.4191, 0.0406], ["C", "2i", 0.1137, 0.0475, 0.5688], ["C", "2i", 0.3265, 0.9048, 0.6649], ["H", "2i", -0.0015, 0.2289, 0.0358], ["H", "2i", 0.1024, 0.4593, 0.3308], ["H", "2i", 0.1549, 0.2396, 0.6119], ["H", "2i", 0.262, 0.4324, 0.9566], ["H", "2i", 0.3262, 0.6868, 0.2542], ["H", "2i", 0.4133, 0.411, 0.2933], ["O", "2i", 0.2661, 0.6741, 0.6404], ["O", "2i", 0.4427, 0.9804, 0.2366], ["N", "2i", 0.2436, 0.498, 0.2444]], "relaxed_in": "r²SCAN+rVV10", "starting_structure": "a measured one from the Crystallography Open Database"}, "values": {"r²SCAN_gap_without_the_coupling_eV": 3.4, "r²SCAN_gap_with_the_coupling_eV": 3.4, "valence_top_at": "near k = (0.29, 0, −0.25)", "conduction_bottom_at": "zone-boundary point k = (0.5, −0.5, 0)", "valence_spin_splitting_meV": 0, "valence_spin_splitting_coefficient_α_eV_Å": 0, "conduction_spin_splitting_meV": 0, "conduction_spin_splitting_coefficient_α_eV_Å": 0}, "ground_state": {"method": "r²SCAN+rVV10", "program": "dft", "energy_above_hull_meV_per_atom": 125, "magnetic_order": "none"}, "notes_on_the_results": {"notes": ["Without the coupling, neither edge is a threefold level that lies clear of the other bands, so no split-off energy is given."]}, "run_times": {"this_property": ["r²SCAN single point (24 atoms, 60 k-points): 9 s on 4 vCPUs (AMD EPYC).", "r²SCAN single point (24 atoms, 224 k-points): 9 s on 16 vCPUs (AMD EPYC).", "r²SCAN single point with band energies, 3 runs (24 atoms, 60 k-points): from 6 s (bands at 52 k-points) to 8 s (bands at 191 k-points) on 16 vCPUs (AMD EPYC), summing to 20 s.", "r²SCAN+SOC single point with band energies (24 atoms, 60 k-points, with a search for the band edges over many further k-points): 12 s on 16 vCPUs (AMD EPYC).", "Together these used 12 vCPU-minutes."]}}